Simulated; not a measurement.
{"formula": "BaCo3(CO3)4", "space_group": "R3", "property": "magnetic ordering temperature, exchange couplings and magnons", "method": {"name": "r²SCAN+U (U = 2.3 eV on Co) fit to collinear orders' energies, with a classical Monte Carlo", "program": "The DFT code and UppASD 6.0.2", "known_error": "On oxides and fluorides with a U it was mostly too low, and came within a quarter of the measured ordering temperature for 7 of 9 in our first test but only 1 of 11 in a second, where it gave 0.1 to 2 times the measured one, and it was far too high for a ferromagnetic iodide."}, "notes": ["These values belong to the calculated collinear order, which may well not be the real one, and another order would have others.", "The couplings are from the energies of collinear orders, with the relaxed crystal held. 57 runs were made, in cells of up to 80 atoms. The k-meshes have 12 to 27 points.", "The model leaves out anisotropy, which can hold a collinear order against a small gain.", "The Curie–Weiss temperature is much rougher than an ordering temperature, and can have the wrong sign where couplings compete.", "A coupling's neighbours are the number of such pairs that an atom of its first site has, on average.", "With the same couplings, quantum spins S would have mean-field and Curie–Weiss temperatures (S + 1)/S times as large as these classical ones.", "With a U the couplings and magnons may still be too strong. Classical spins order too low, which can hide that in the temperature.", "The remaining notes are on the crystal's structure and ground state.", "In our tests on oxides, the gap in r²SCAN with a U missed measured ones by 0.5 eV on average, and was about as often too wide as too narrow.", "r²SCAN+U can choose the wrong magnetic order, or give one to a crystal that really has none.", "With a U, an order of the d orbitals can distort a crystal far more than it really does."], "caution": "Some of these results are doubtful; see the notes after them.", "structure": {"cell": {"a": 9.68, "c": 8.149}, "sites": [["Ba", "3a", 0, 0, 0], ["Co", "9b", 0.0035, 0.5499, 0.0157], ["C", "3a", 0, 0, 0.5201], ["C", "9b", 0.1193, 0.3385, 0.8503], ["O", "9b", 0.0005, 0.8667, 0.5204], ["O", "9b", 0.0043, 0.5874, 0.5195], ["O", "9b", 0.0094, 0.2044, 0.2144], ["O", "9b", 0.1206, 0.4421, 0.4848]], "relaxed_in": "r²SCAN+U (U = 2.3 eV on Co)", "starting_structure": "a calculated one from the Alexandria database"}, "values": {"neel_temperature_K": null, "mean_field_temperature_K": null, "curie_weiss_temperature_K": -6.8, "model_keeps_the_order": false, "magnon_bandwidth_meV": null, "mean_spins_with_what_they_induce_μB": {"Co": 3.0}, "chief_couplings": [{"pair": "Co–Co", "distance_Å": 3.37, "neighbours": 2, "spins": "parallel", "J_meV": 0.07}, {"pair": "Co–Co", "distance_Å": 4.51, "neighbours": 2, "spins": "67% opposed", "J_meV": -0.15}, {"pair": "Co–Co", "distance_Å": 4.86, "neighbours": 2, "spins": "67% opposed", "J_meV": 0.06}, {"pair": "Co–Co", "distance_Å": 4.96, "neighbours": 2, "spins": "67% opposed", "J_meV": -0.55}, {"pair": "Co–Co", "distance_Å": 6.21, "neighbours": 2, "spins": "67% opposed", "J_meV": -0.56}, {"pair": "Co–Co", "distance_Å": 6.21, "neighbours": 2, "spins": "67% opposed", "J_meV": 0.21}, {"pair": "Co–Co", "distance_Å": 6.21, "neighbours": 0.667, "spins": "opposed", "J_meV": 0.05}, {"pair": "Co–Co", "distance_Å": 6.21, "neighbours": 1.33, "spins": "half opposed", "J_meV": 0.04}]}, "ground_state": {"method": "r²SCAN+U", "program": "dft", "energy_above_hull_meV_per_atom": 58, "magnetic_order": "antiferromagnetic"}, "notes_on_the_results": {"notes": ["Some of its fitted couplings may be false, so none of these values can be relied on.", "They are fitted to E = −Σ J e·e over pairs of unit vectors, so a positive J favours parallel spins. There are 33 couplings, out to 7.4 Å, which take in those of longer bonds. Of the couplings, 12 are too small to tell from none, and taken as none. The fit misses the energies by 0.01 meV per spin, where those energies span 1.8 meV per spin. One of the orders lies 0.50 meV per spin below the calculated order.", "All of one atom's couplings add up to: Co +0.78 meV. In such a sum each counts as positive where it favours this order. In the model, parallel spins lie 1.3 meV per spin above this order, with the structure held.", "Cooled in UppASD, the model ends in a spiral or canted state, 0.62 meV per spin below this order. That gain is 61.5% of the cooled state's energy. In that state the Co–Co pairs at 6.21 Å that are opposed in this order have a mean cosine of −0.32, and the Co–Co pairs at 6.21 Å that are parallel in this order have a mean cosine of −0.35.", "In a classical Monte Carlo (UppASD) the cooled state orders at 3.8 K, against 7.8 K in mean field. Since that state isn't the collinear order that was calculated, neither of its temperatures is given as a value.", "The fit has strong couplings of opposite signs at about 6.2 Å. They may stand in for a longer bond that it lacks, in which case its ordering temperature and magnons may be far off.", "The remaining notes are on the crystal's structure and ground state.", "The crystal's relaxation began in space group R32 with 20 atoms in the primitive cell, and didn't keep that symmetry."]}, "run_times": {"this_property": ["r²SCAN+U single point, 57 runs (spin-polarised): from 21 s (40 atoms, 24 k-points) to 3.1 min (80 atoms, 3×3×3 k-mesh) on 16 vCPUs (AMD EPYC), summing to 62 min.", "UppASD, classical Heisenberg Monte Carlo temperature scan with the model's ground state (6 spins and 42 couplings per cell, supercells of some thousands of spins): 40 s on 16 vCPUs (AMD EPYC).", "Together these used 17 vCPU-hours."]}}